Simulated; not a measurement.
{"formula": "BaCrO4", "space_group": "I4_1/a", "property": "refractive index and optical absorption", "method": {"name": "r²SCAN by independent particles, moved to HSE06's gap, without excitons, local fields, phonons or spin–orbit coupling", "program": "dft", "known_error": "In our tests on 54 crystals with direct gaps over 1.2 eV, it missed the refractive index measured below the gap by 3% on average, while Abbe numbers were about a quarter too high, and absorption near the edge was often only half the measured."}, "notes": ["The chromate ion also absorbs light below this gap, by an excitation within the ion, so the gap is no edge of absorption. The onsets and the Abbe number are then too high, and the index too low.", "The onsets share the error of HSE06's gap. We have no test on chromates, and in our tests on 35 oxides of other early transition metals with wide gaps, HSE06 lay 1.0 eV above the measured edge of absorption on average.", "Coordinates of k are in the reciprocal axes of the conventional cell.", "The remaining notes are on the crystal's structure and ground state.", "In a chromate or an alkali metal's vanadate, the gap in r²SCAN can be too wide, as four were by 15 to 23% in our tests."], "caution": "The crystal's structure or ground state is in some doubt; see the notes after the results.", "structure": {"origin_choice": 2, "cell": {"a": 5.33, "c": 13.216}, "sites": [["Ba", "4a", 0, 0.25, 0.125], ["Cr", "4b", 0, 0.25, 0.625], ["O", "16f", 0.0757, 0.0074, 0.6951]], "relaxed_in": "r²SCAN", "starting_structure": "a guess, made by putting other elements into a known structure and scaling its cell"}, "values": {"refractive_index_at_long_wavelengths": 2.03, "electronic_permittivity": 4.14, "refractive_index_at_589_nm": 2.11, "refractive_index_at_589_nm_by_polarisation": {"across c": 2.12, "along c": 2.08}, "birefringence_at_long_wavelengths": 0.033, "birefringence_at_589_nm": 0.037, "abbe_number": 19, "onset_of_direct_absorption_at_1_per_μm_eV": 4.13, "onset_above_band_gap_eV": 0.06, "onset_of_direct_absorption_at_10_per_μm_eV": 4.34, "direct_absorption_at_589_nm_per_μm": 0, "efficiency_of_an_ideal_solar_cell_0.5_μm_thick_by_direct_absorption_percent": 0.0}, "measured": ["Measured on BaCrO4 (hashemite, Pnma): refractive index 1.96 (at 589 nm, orthorhombic)."], "ground_state": {"method": "r²SCAN", "program": "dft", "energy_above_hull_meV_per_atom": 27, "magnetic_order": "none"}, "notes_on_the_results": {"notes": ["Every transition is moved up by 1.13 eV, which makes the least direct gap 4.13 eV, as in HSE06. The band gap in HSE06 is 4.07 eV, and without phonons nothing is absorbed between the two.", "The transition across r²SCAN's least direct gap, at a point near k = (0.09, 0.09, 0), is weak: its Kane energy 2|p|²/m is 0.26 eV, as a mean over polarisations (0.00 across c and 0.77 along c). The first transition at that point whose mean Kane energy is 1 eV or more lies 0.49 eV higher.", "Some polarisation reaches 1 per μm at 4.13 eV, and at 4.29 eV all of them do, a spread of 0.16 eV. By axis, it is first reached at 4.29 eV across c and 4.13 eV along c.", "Up to 11 eV, the mean ε₂, smoothed by 0.1 eV, has peaks of 7.0 at 4.7 eV, 4.9 at 6.4 eV, 6.7 at 8.4 eV and 4.1 at 9.6 eV.", "The remaining notes are on the crystal's structure and ground state.", "The crystal lies 27 meV per atom above another structure of this formula, one from the Materials Project in space group Pnma."]}, "run_times": {"this_property": ["HSE06 single point with band energies (12 atoms, 75 k-points, bands at 6 k-points): 11 s on 16 vCPUs (AMD EPYC).", "r²SCAN single point with independent-particle optics (12 atoms, 128 k-points, 108 bands, k·p interpolation between the k-points): 45 s on 4 vCPUs (Intel Xeon).", "r²SCAN single point with independent-particle optics (12 atoms, 128 k-points, 1 k-point for the optics, 41 empty bands): 17 s on 4 vCPUs (Intel Xeon).", "Together these used 7.1 vCPU-minutes."]}}